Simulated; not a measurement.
{"material": "amorphous As₅Se₆₇Te₂₈", "nominal_atomic_percent": {"As": 5.0, "Se": 67.0, "Te": 28.0}, "how_its_cells_were_made": "A learned potential (a NEP) cooled 6 melts of about 100 atoms (starting temperature 1200 K) at 0.7 K/ps, under 0.3 GPa, and another, PET-MAD, annealed them. VASP, in r²SCAN+rVV10 without spin, then relaxed each glass's atoms and volume at 0 K. The melts were cooled under a load, which was chosen to bring six trial glasses near their measured densities. So fast a quench leaves more disorder than a real glass has, and the composition may really crystallise or unmix.", "cells": 6, "density": {"method": "The volume that VASP's r²SCAN+rVV10 gave after the learned potential's quench.", "known_error": "It was about 4% under the measured density in 32 chalcogenide glasses and films.", "g_per_cm3": 4.8}, "thermal_conductivity": {"method": "Calculated by the harmonic theory of Allen and Feldman, in r²SCAN+rVV10 without spin, by our plane-wave PAW DFT code. That relaxed each cell's atoms again at its volume, to 0.003 eV/Å, and found its force constants by perturbation theory, at 300 eV and Γ. They were interpolated to 4×4×4 wavevectors, with the long-ranged forces of the Born charges. Those forces are left out in cells 1, 2, 3, 4 and 5, where the filled and empty levels at that k-point, which may be a defect's, lie within 0.5 eV, and the levels there are smeared by 0.05 eV. A mode's diffusivity sums its couplings to the others by the heat flux, and we gave that sum's delta function a Gaussian's standard deviation of 0.29 to 0.32 meV, which is four spacings of the lower half of the modes. The modes have Bose–Einstein statistics, and the structure is frozen at every temperature. Anharmonicity, the long free paths of sound waves, any electrons' heat and a film's interfaces are left out.", "known_error": "It usually reads low, and it failed its check on changes. For about 35 chalcogenide glasses and films at room temperature, it gave a median of about 0.75 of the measured value, and 0.6 to 1.15 for eight in ten. Most bulk selenides read about 0.7, as did Ge₂Sb₂Te₅, the best-measured film, while one laboratory's films and two Te-rich glasses mostly read high. It followed the changes among bulk Ge–Ga–Se glasses, but among like tellurides it did worse than assuming none. Other temperatures are unchecked, and many such glasses soften or crystallise below 600 K.", "numerical_tests": "In tests on about ten chalcogenide cells, another k-point moved the value at 300 K by up to 4%, and the recommended 500 eV by about 1% at most. Leaving out the Born charges' forces lowered it by 2 to 6%. VASP's force constants, with our own sum, gave 7% more in one cell. Twice the atoms moved GeSe₂'s by −1 ± 3%.", "cautions": ["Some of these results are doubtful; see the notes after them."], "at_300_k_w_per_m_k": 0.135, "its_standard_error_over_the_cells": 0.003, "by_cell_at_300_k_w_per_m_k": {"1": 0.135, "2": 0.145, "3": 0.134, "4": 0.123, "5": 0.13, "6": 0.142}, "thermal_diffusivity_at_300_k_mm2_per_s": 0.108, "by_temperature_w_per_m_k": {"100 K": 0.127, "150 K": 0.132, "200 K": 0.133, "250 K": 0.134, "300 K": 0.135, "400 K": 0.135, "500 K": 0.135, "600 K": 0.136}, "notes_on_the_results": {"cautions": ["In cells 4 and 5, some interpolated modes away from Γ are imaginary, and are left out."]}}, "minimum_thermal_conductivity": {"method": "Cahill and Pohl's formula, for comparison, with the speeds of sound from Voigt's averages of VASP's r²SCAN+rVV10 elastic constants. For those a learned potential proposed how the ions follow a strain.", "known_error": "It reads high. For about 35 chalcogenides, the value at 300 K was a median 1.3 times the measured one, and 1.1 to 2.1 for eight in ten. Such cells' Young's moduli average about 14% under the measured ones, so the speeds are probably a little low.", "longitudinal_and_transverse_speeds_km_per_s": [2.06, 1.08], "at_300_k_w_per_m_k": 0.23, "at_high_temperature_w_per_m_k": 0.23}, "thermodynamics": {"method": "Our harmonic sums over the same r²SCAN+rVV10 modes of our DFT code, at constant volume.", "known_error": "They weren't checked against measurements. They leave out anharmonicity, expansion, the glass transition and the configurational entropy.", "heat_capacity_j_per_g_k": {"100 K": 0.208, "150 K": 0.237, "200 K": 0.25, "250 K": 0.257, "300 K": 0.26, "400 K": 0.264, "500 K": 0.266, "600 K": 0.267}, "vibrational_entropy_at_300_k_j_per_k_and_mole_of_atoms": 46.7, "zero_point_energy_mev_per_atom": 21.6}, "vibrations": {"method": "Our sums over the same harmonic r²SCAN+rVV10 modes and Allen–Feldman diffusivities of our DFT code, with the cells pooled. A participation ratio is 1 where all atoms share a mode's energy equally.", "known_error": "They weren't checked against measurements. In four cells of various glasses, VASP's wavenumbers agreed within about 5 cm⁻¹ (root mean square). So small a cell describes the lowest band poorly, and overstates a localised mode's participation ratio.", "columns": ["per cent of the modes", "their mean diffusivity in mm²/s", "per cent of the conductivity at 300 K", "their mean participation ratio at Γ", "per cent of the infrared intensity at Γ, by the Born charges of cell 6"], "by_wavenumber_per_cm": {"0 to 20": [4.1, 0.378, 14.9, 0.45, 0.8], "20 to 40": [12.1, 0.247, 28.7, 0.49, 4.6], "40 to 60": [13.7, 0.177, 23.3, 0.48, 9.2], "60 to 80": [12.9, 0.124, 15.3, 0.44, 10.5], "80 to 100": [10.9, 0.087, 9.0, 0.38, 13.0], "100 to 120": [8.7, 0.055, 4.5, 0.27, 10.7], "120 to 140": [4.1, 0.025, 1.0, 0.14, 5.3], "140 to 160": [3.1, 0.013, 0.4, 0.07, 9.0], "160 to 180": [4.3, 0.018, 0.7, 0.08, 8.9], "180 to 200": [4.6, 0.013, 0.6, 0.08, 10.0], "200 to 220": [6.5, 0.015, 0.8, 0.09, 6.1], "220 to 240": [5.8, 0.01, 0.5, 0.08, 3.8], "240 to 260": [5.9, 0.007, 0.3, 0.07, 6.1], "260 to 280": [3.0, 0.003, 0.1, 0.04, 1.6], "280 to 300": [0.2, 0.001, 0.0, 0.03, 0.2]}}, "run_times": ["r²SCAN+rVV10 relaxation, perturbation theory and Allen–Feldman sums in our DFT code, 5 runs (98 to 102 atoms): 1,003 to 3,507 s each on 16 vCPUs (AMD EPYC).", "r²SCAN+rVV10 relaxation, perturbation theory with a field and Allen–Feldman sums in our DFT code (102 atoms): 2,896 s on 16 vCPUs (AMD EPYC)."]}